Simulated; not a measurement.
{"film": "ScSi", "face": "ScSi(010)", "precursor": "ScI3", "co_reactants": ["SiH2I2"], "about": "A calculated cycle of thermal atomic layer deposition (ALD), in growth on one face of the film itself, so it says nothing of nucleation on another material. Its values are calculated, and use a measurement only where they say so. The precursor and the process may never have been tried, and volatility wasn't calculated. * marks an adsorbed species, (g) a gas and (s) a solid. Formulas show which atoms are joined, and no multiple bonds.", "caveat": "In rev-vdW-DF2's tests of this slab with Cl, CO and an adatom, a finer k-mesh than the energies' moved an energy of adsorption by up to 0.01 eV (0.6%), a wider cell (where the site was the same) by 0.007 eV (0.3%), and more held layers by 0.02 eV (1.1%), where the percentages are of those energies' mean size. Its low work function can bring the program's warning of density in the vacuum, but 7.5 Å more vacuum moved the energies of HN(CH₃)₂, CH₃ and Br by at most 0.001 eV (0.1% of their binding).", "series": ["Thermal ALD on ScSi(010) with SiH2I2, in which the metal's precursor changes", "Thermal ALD on ScSi(010) from ScI3, in which the co-reactant changes", "Thermal ALD from ScI3 and SiH2I2, in which the film or its face changes"], "conditions": "ScI3 at 10 Pa for 2 s, then SiH2I2 at 100 Pa for 10 s, each followed by 5 s in vacuum. Single ScI3 units are in equilibrium with larger molecules, which are taken to land as such units with no barrier.", "method": {"slab": "The slab was cut from the crystal at rev-vdW-DF2's lattice (a = 3.975, b = 9.870, c = 3.658 Å), and is 7.6 Å thick, with its lowest 50% of atoms held and Sc and Si outermost. In rev-vdW-DF2 it had the lowest surface energy of 26 endings of 9 low-index faces that aren't polar, each in its smallest cell, at chemical potentials midway between those of the film's equilibria with its two neighbouring solids.", "dft": "Plane-wave PAW DFT in our DFT code. Each adsorbed fragment and each step was calculated alone on a slab about 11 to 14 Å wide. Learned potentials proposed poses and paths, and rev-vdW-DF2 gave the structures and the adsorbates' harmonic vibrations. r²SCAN+rVV10, optB88-vdW and RPBE are single points on those. optB88-vdW is close kin to rev-vdW-DF2, so their agreement shows little. RPBE has no dispersion, and can leave a molecule unbound on those structures, which acts as a false barrier to its landing, so its kinetics means little for bulky precursors.", "network": "The steps were listed by rule: the loss of each ligand, the scissions of small fragments, chosen transfers of H and of ligands, and the ways to volatile products. A step outside that list may be faster. A metal complex or silane that any of our cycles doses is taken only in the pose in which it lands, even where a step makes it on the face. Some have a form that is lower by 0.2 to about 2 eV, so such a step can be far too slow.", "rates": "Harmonic transition-state theory, on the adsorbates' own modes less a saddle's lowest, with those under 50 cm⁻¹ raised to that, and ideal gases with their full entropy. There's no tunnelling, and equivalent paths count once. Diffusion and a molecule's landing in its adsorbed state are assumed to have no barrier. An atom joins or leaves a solid, with no barrier, as a bare adatom. On a flat face a lone one usually lies well above the solid, so the last ligand may leave more easily at a real step or island. A metal atom can also do so with one of the face's O, as at a kink, and in a further run with one halogen. Either can give etching, which may or may not be real. Where DFT's layers of a compound film's own elements, or of Al or Zn, gather into islands, atoms also pass straight between those and the solids, which can speed etching as well as growth, though a step's values are a lone adatom's. Other atoms first have to leave theirs.", "simulation": "Our own mean-field rate equations, with 15 sites a nm² and nothing fitted to measurements, ran from the clean face for up to 100 cycles. Residues can go on building up for thousands, so even a growth that isn't marked as still changing may later fall, or stop. By-products never return, one with a metal, Si or B but no C or H leaves no faster than its vapour pressure in that functional allows (where it isn't also a reactant, and the calculated solids and 100 Pa of O2 can make it up; RPBE's is often many powers of ten above the others', and can give false etching), and the face keeps its structure. In a cycle, residues stay on top and block the face, and a solid that their chemical potentials favour is only noted. The precursor was also run by itself, on the steps that all its cycles on this face share, and once more with its metal's carbides, nitrides, oxides and phosphides free to grow and one atomic layer of the film within reach. Any carbon of its own can also become graphite, with no barrier, in a third such run, and in no other. In those three its own O, and its N except on a nitride, are crowded as its other fragments are. No other solid has a surface of its own, so the model can miss the growth of an oxide that ends a real window. The cycles ended sooner only where they repeated exactly, or were very slow to integrate. Any others are marked as still changing if their deposit varied by over 5% plus 0.005 atoms a nm² in the last 30, unless they swing. A swing's mean can depend on the time steps. The metal and each calculated compound of the film's two elements can grow, with no barrier to nucleation or to mixing, though a bare metal atom reaches a compound only through its pure solid, and one atomic layer of the earlier film can react in each cycle, or in the whole of a reactant's run by itself. Many windows rest on that depth. Si or B that nothing takes up stays adsorbed, so its dose limits itself by assumption. Bare foreign adatoms that are under 1e-20 a site name no solid, unless the face also holds islands of them, or bare carbon chains.", "crowding": "A fragment's binding weakens as in DFT's layers of it, or of one with the same two or more atoms other than H, and steeply beyond the densest, which a small cell can make too sharp for a large ligand. Any other, and NH3, is raised by the layer's spreading pressure times its van der Waals footprint, and if it's volatile by at most its binding. Any attraction in DFT's layers is left out, unless single atoms gather into islands. A gas with a calculated vapour pressure counts as volatile above 1e-4 Pa, a sharp switch that can itself start or stop the growth. Only this cycle's own layers lend their curves, so another cycle on this face may crowd the same fragment differently. A molecule that may lie on top of the layer takes almost no room, so one that evaporates slowly can pile up past a layer. A metal complex's saddle is raised as its reactants are, and any other by the mean of its two sides. There are no hydrogen bonds between unlike species, so NH3 and H2O are hindered too much. In 5678 of our rev-vdW-DF2 calculations of a fragment or a saddle in a layer of another, made after this rule was chosen, the mean rise was 0.52 eV, and 0.80 eV by this rule, whose mean error was 0.50 eV (77% of the rises' mean size). 40% of those layers were of O, CO, Cl or F, and 75% on pure metals. A full layer can jam, since a step's products need their whole size in it, which can give a false lack of growth. Growth can be very sensitive to those sizes: making one residue 7% smaller cut one cycle's a hundredfold, and giving fragments that differ only in H their own sizes, in place of one, moved some onsets by over 200 K, in several functionals alike. The model also assumes that H crowds only H, that bare metal atoms crowd only each other, that a co-reactant's own O, N, halogen, Si, B, Al or Zn species crowd only each other (but for O beside a halide or oxide precursor), and that all the rest crowd each other. In DFT's layers those groups do crowd each other. The assumption stands in for a real layer's defects and for reactions on top of it, so the groups' amounts can add up to more than a real face holds. One further run has a single group."}, "checks_against_measurements": ["This model missed our pass mark against published processes (70% of each outcome right, and temperatures within 50 K, better than guessing their median and 75% in order). So did an earlier version, whose cases guided its changes. It ran at its own doses, on flat faces, and is fitted to no case, but wasn't built blind to any. Growth counted, self-limited or not, at any temperature that the paper tried, unless one foreign solid stayed favoured. The figures are rev-vdW-DF2's. Its new cases are too few for a pass. Of 6 processes that grew the metal, it grew it in 3, but all of those are just old cases with one more dose. In 6 that grew an oxide or a nitride, it grew no metal, but nothing else either. For 7 precursors, its temperatures of decomposition were a mean 219 K from the published ones (42% of the absolute temperature; +162 K with its sign), or 120 K (23%; +40 K) if their carbon can become graphite, against 85 K for guessing their median. Many of the published ones are only upper bounds, and one is disputed. On the old cases, which are no test of the changes, it grew the metal in 19 of the 24 that did (RPBE in 4, and rev-vdW-DF2 in 2 if every adsorbate crowds every other), and wrongly in 3 of the 11 that didn't. It was off by 78 K (16%; +58 K) in 18 lowest reported temperatures of growth, against 47 K for guessing, and by 267 K (50%; +255 K) in 8 of decomposition, or 126 K (24%; +37 K) with graphite, against 86 K. Temperatures outside 50 to 650 °C count as those ends, and without graphite 9 of the 15 precursors didn't decompose below 650 °C. Most of the processes that grew the metal burn the ligands of Ru, Rh or Ir, and none confirms the model's growth from a chloride, or of a silicide or an aluminide.", "The model also missed our pass mark on published processes for Co, Cu, Ni, Pt, W and four nitrides, with no silicide or aluminide among them. They were listed beforehand, but the model was then changed after runs on closely related cycles, and a few weren't calculated. In rev-vdW-DF2 it grew the metal in 13 of 15 that did (7 if every adsorbate crowds every other, and 4 in RPBE), though two of those were only a Cu precursor's own decomposition. The count stayed at 13 until more of nitrogen's steps were added, which made it 14, but that came after these results had been seen, so the gain is no test. It grew the metal in just 2 of 12 more that had been set aside as poorer tests. It grew a conducting nitride in 2 of 10 that did, and only from 450 °C. Of 28 that gave an oxide, another nitride or nothing, it wrongly grew the conductor in 11 (4 with that crowding), and nothing in 14. With O₂ or O₃ as the only co-reactant, all 12 processes of Co, Cu, Ni and W really gave oxides, but it gave the metal in 7. It was off by a mean 122 K (23% of the absolute temperature; +89 K with its sign) in 11 lowest reported temperatures of growth, most of all on the nitrides, against 79 K for guessing their median. In 11 temperatures of decomposition, many only bounds and none on Cu or Ni, it was off by 264 K (51%; +264 K), or 135 K (26%; +84 K) with graphite, against 66 K. Those figures count as 650 °C the 2 that didn't grow below that, and the 7 that didn't decompose (1 with graphite).", "Against the tabulated enthalpies of 26 whole reactions of 12 precursors (halides, carbonyls and RuO₄), for each molecule of precursor, the mean absolute error was 1.57 eV (47% of the mean size) in rev-vdW-DF2, 1.59 (47%) in r²SCAN+rVV10, 1.94 (57%) in optB88-vdW and 1.76 (52%) in RPBE. Every one was too far uphill in every method, so the methods' spread doesn't show this error. VASP repeated three of them in all but RPBE, and was a further 0.05 to 0.36 eV uphill (2% to 13% of the error). In rev-vdW-DF2, 93 differences between them of over 0.3 eV (5.1 on average) were 15% off, and 95% had the right sign. So rev-vdW-DF2 missed our pass mark (0.5 eV and 15%). For 3 that burn two precursors' ligands, the mean absolute error was 5.53 eV (8.9% of the mean size) in rev-vdW-DF2, 4.46 (7.1%) in r²SCAN+rVV10, 5.67 (9.1%) in optB88-vdW and 4.88 (7.8%) in RPBE. So rev-vdW-DF2 missed our pass mark (the same).", "Against 15 barriers of small molecules on Ru, Rh, Ir and NiAl, derived from measurements (three are those of functionals that match molecular beams, one of them RPBE), the mean absolute error was 0.41 eV (46% of the mean size) in rev-vdW-DF2, 0.50 (55%) in r²SCAN+rVV10, 0.35 (39%) in optB88-vdW and 0.16 (18%) in RPBE. On average rev-vdW-DF2 put the 7 from the gas 0.56 eV (77%) too low, the 5 splittings on the surface 0.29 eV (31%) too low and the 3 recombinations 0.28 eV (22%) too high. In rev-vdW-DF2, 29 differences between them of over 0.2 eV (0.87 on average) were 58% off, and 86% had the right sign. So rev-vdW-DF2 missed our pass mark (0.2 eV and 25%, with differences under 50% off and 85% right in sign). RPBE met it. Trends between faces are barely tested. No measured case had a halogen, a precursor or a large ligand, or was on Mo or a silicide.", "Against 9 binding energies of H, O and small molecules on Ru, Rh and Ir, derived from measurements, the mean absolute error was 0.33 eV (29% of the mean size) in rev-vdW-DF2, 0.49 (43%) in r²SCAN+rVV10, 0.33 (29%) in optB88-vdW and 0.29 (25%) in RPBE. In rev-vdW-DF2, all of them were too strong. RPBE's error is mostly that of NH₃ and two alkanes, which it binds too weakly or not at all. In rev-vdW-DF2, 7 differences between them of over 0.2 eV (0.61 on average) were 25% off, and 100% had the right sign. So rev-vdW-DF2 missed our pass mark (0.2 eV and 25%, with differences under 50% off and 85% right in sign). Trends between faces are barely tested. No measured case had a halogen, a precursor or a large ligand, or was on Mo or a compound."], "this_network": {"fragments": 24, "steps": {"with a saddle": 15, "with no saddle on their lowest proposed path": 5, "with an estimated top": 4, "dropped, since a fragment of theirs falls apart by itself": 7, "left out for want of a value": 1}, "layers": 6, "left_out": ["ScI3* + SiI3* → ScI2* + SiI4*"]}, "how_steps_are_given": "Each functional's list is the reaction energy and the barrier (electronic, in eV), and log10 of the rate constant per second at 200, 300 and 400 °C. All are for the bare face, and count from reactants that lie apart, so crowding changes them. A rate is the constant times each reactant's coverage, and a landing's is for one site at its dose's pressure. The bonds and the prefactor are rev-vdW-DF2's, and the prefactor goes with the electronic barrier at 300 °C. The lists of fastest steps rank only scissions, chosen transfers and desorption, and not additions or most other reverse steps, which may be faster.", "cycle": {"simulation": "rev-vdW-DF2's at 400 °C", "outcome": "no growth of ScSi", "route": "A closed route for one unit of film, which doesn't run at any useful rate. It's pieced together from the commonest steps in any of that simulation's cycles, with a preference for taking up a co-reactant and for ordinary by-products.", "net": {"reaction": "1/2 [ScI3]2(g) + 6 SiH2I2(g) → ScSi(s) + 5 SiHI3(g) + 7/2 H2(g)", "electronic energy, and free energy at 200, 300 and 400 °C with each gas at 1 bar, in eV": {"rev-vdW-DF2": [0.95, 0.1, -0.05, -0.22], "r²SCAN+rVV10": [1.25, 0.4, 0.25, 0.08], "optB88-vdW": [1.21, 0.36, 0.21, 0.05], "RPBE": [1.53, 0.68, 0.53, 0.36]}, "agreement": "The functionals disagree on the sign at 300 °C, where they differ by up to 0.58 eV, or 223% of its mean size.", "by_other_methods": {"about": "Enthalpy at 298 K, partly from measurement. The gases and the solid's free atoms are in each method, in Gaussians, with rev-vdW-DF2's vibrations. The atoms condense by their elements' measured enthalpies of sublimation (CRC Handbook, 2000), and a compound forms from its elements in rev-vdW-DF2. It has no spin–orbit coupling, whose lowering of a heavy atom would put deposition further downhill. No rate or simulation uses it. Against the tabulated enthalpies of 12 reductions of gaseous halides and oxides by H₂, the mean absolute error was 0.46 eV (20% of the mean size) in ωB97M-V, 0.55 (23%) in ωB97M(2) and 0.35 (15%) in CCSD(T). So ωB97M-V missed our pass mark (0.5 eV and 15%). On the 26 reactions by which the slabs' methods were checked, the mean absolute error was 0.72 eV (21% of the mean size) in ωB97M-V, 0.85 (25%) in ωB97M(2) and 0.32 (9.4%) in CCSD(T). On the 3 that burn ligands, the mean absolute error was 1.68 eV (2.7% of the mean size) in ωB97M-V, 1.68 (2.7%) in ωB97M(2) and 0.32 (2.1%) in CCSD(T) (on the 1 that gave a value). No scored case had Rh or Ir.", "enthalpy_at_25_°C_eV": {"CCSD(T)": 1.11, "ωB97M-V": 0.89, "ωB97M(2)": 1.06}}}, "doses": [{"dose": "ScI3", "sum": "1/2 [ScI3]2(g) + Si* → ScSi(s) + 3 I*", "steps": [{"step": "[ScI3]2(g) → 2 ScI3*", "times": "1/2", "rev-vdW-DF2": [-6.57, 0.0, 3.4, 3.4, 3.1], "r²SCAN+rVV10": [-6.87, 0.0, 3.4, 3.4, 3.3], "optB88-vdW": [-6.74, 0.0, 3.4, 3.4, 3.2], "RPBE": [-4.41, 0.0, 3.3, 1.7, 0.0]}, {"step": "ScI3* → ScI2* + I*", "rev-vdW-DF2": [0.47, 0.78, 4.3, 5.8, 6.8], "r²SCAN+rVV10": [0.3, 0.64, 5.8, 6.9, 7.8], "optB88-vdW": [0.43, 0.72, 4.9, 6.2, 7.2], "RPBE": [0.24, 0.58, 6.4, 7.5, 8.2], "bonds_at_the_saddle": "Sc–I 5.83 Å", "log10_prefactor": 12.6}, {"step": "ScI2* → ScI* + I*", "rev-vdW-DF2": [0.62, 0.93, 2.4, 4.1, 5.3], "r²SCAN+rVV10": [0.66, 1.0, 1.6, 3.4, 4.8], "optB88-vdW": [0.62, 0.92, 2.5, 4.2, 5.4], "RPBE": [0.58, 0.92, 2.4, 4.2, 5.4], "bonds_at_the_saddle": "Sc–I 5.64 Å", "log10_prefactor": 12.3}, {"step": "ScI* → Sc* + I*", "rev-vdW-DF2": [0.36, 0.59, 6.0, 7.1, 7.8], "r²SCAN+rVV10": [0.53, 0.74, 4.5, 5.8, 6.8], "optB88-vdW": [0.36, 0.58, 6.1, 7.2, 7.9], "RPBE": [0.39, 0.6, 5.9, 7.0, 7.8], "bonds_at_the_saddle": "Sc–I 5.54 Å", "log10_prefactor": 12.3}, {"step": "Sc* → Sc(s)", "reaction_energy_eV": {"rev-vdW-DF2": -1.38, "r²SCAN+rVV10": -1.45, "optB88-vdW": -1.35, "RPBE": -1.39}}, {"step": "Sc(s) + Si* → ScSi(s)", "reaction_energy_eV": {"rev-vdW-DF2": -1.31, "r²SCAN+rVV10": -1.31, "optB88-vdW": -1.24, "RPBE": -1.1}}]}, {"dose": "SiH2I2", "sum": "6 SiH2I2(g) + 3 I* → 5 SiHI3(g) + 7/2 H2(g) + Si*", "steps": [{"step": "SiH2I2(g) → SiH2I2*", "times": "6", "rev-vdW-DF2": [-3.23, 0.0, 4.7, 4.6, 4.6], "r²SCAN+rVV10": [-3.31, 0.0, 4.7, 4.6, 4.6], "optB88-vdW": [-3.42, 0.0, 4.7, 4.6, 4.6], "RPBE": [-2.25, 0.0, 4.7, 4.6, 4.6]}, {"step": "SiH2I2* → SiH2* + 2 I*, with no saddle by assumption", "times": "6", "note": "Many starts of SiH2I2* fell apart as they relaxed on the learned potential PET-MAD, so the simulation lets it split and rejoin with no saddle, beside any path that has one. DFT didn't test that.", "reaction_energy_eV": {"rev-vdW-DF2": -1.64, "r²SCAN+rVV10": -1.86, "optB88-vdW": -1.56, "RPBE": -1.69}}, {"step": "SiH2* → SiH* + H*", "times": "6", "rev-vdW-DF2": [-0.46, 0.2, 11.2, 11.6, 11.8], "r²SCAN+rVV10": [-0.52, 0.22, 11.0, 11.4, 11.7], "optB88-vdW": [-0.5, 0.22, 11.1, 11.5, 11.7], "RPBE": [-0.5, 0.22, 11.0, 11.4, 11.7], "bonds_at_the_saddle": "Si–H 2.05 Å", "log10_prefactor": 13.3}, {"step": "SiH* → Si* + H*", "rev-vdW-DF2": [-0.17, 0.4, 9.0, 9.7, 10.2], "r²SCAN+rVV10": [-0.24, 0.42, 8.8, 9.5, 10.1], "optB88-vdW": [-0.21, 0.41, 8.9, 9.6, 10.1], "RPBE": [-0.25, 0.41, 8.9, 9.6, 10.2], "bonds_at_the_saddle": "Si–H 2.40 Å", "log10_prefactor": 13.2}, {"step": "SiH* + 3 I* → SiHI3(g)", "times": "5", "note": "No minimum was found for SiHI3*, whose pieces stand for it.", "rev-vdW-DF2": [6.99, 6.99, -57.6, -44.7, -35.7], "r²SCAN+rVV10": [7.46, 7.46, -62.6, -48.8, -39.2], "optB88-vdW": [7.2, 7.2, -59.8, -46.5, -37.2], "RPBE": [5.97, 5.97, -46.7, -35.7, -28.0], "log10_prefactor": 16.7}, {"step": "2 H* → H2*", "times": "7/2", "rev-vdW-DF2": [0.55, 1.13, 2.1, 4.2, 5.7], "r²SCAN+rVV10": [0.62, 1.21, 1.3, 3.5, 5.1], "optB88-vdW": [0.6, 1.19, 1.5, 3.7, 5.2], "RPBE": [0.55, 1.19, 1.5, 3.7, 5.2], "bonds_at_the_saddle": "H–H 1.36 Å", "log10_prefactor": 14.1}, {"step": "H2* → H2(g)", "times": "7/2", "rev-vdW-DF2": [0.22, 0.22, 11.9, 12.1, 12.3], "r²SCAN+rVV10": [0.24, 0.24, 11.7, 11.9, 12.1], "optB88-vdW": [0.22, 0.22, 11.8, 12.1, 12.2], "RPBE": [0.05, 0.05, 13.0, 13.1, 13.1], "log10_prefactor": 14.0}]}]}, "competing_reactions": {"fastest_steps_of_each_reactant_and_ligand": {"ScI3*": [{"step": "ScI3* → ScI2* + I*", "values": "as above"}, {"step": "ScI3* + Si* → ScI2* + SiI*", "note": "Its lowest proposed path only rose, with no saddle, so the barrier is a lower bound for that path.", "rev-vdW-DF2": [1.47, -5.8, -2.6, -0.4], "r²SCAN+rVV10": [1.52, 1.8, -6.8, -3.5, -1.1], "optB88-vdW": [1.48, 1.73, -6.1, -2.8, -0.6], "RPBE": [1.44, 1.82, -7.0, -3.6, -1.3], "log10_prefactor": 12.4}, {"step": "ScI3* + H* → ScI2* + HI*", "note": "Its lowest proposed path only rose, with no saddle, so the barrier is a lower bound for that path.", "rev-vdW-DF2": [2.87, 2.87, -16.6, -11.2, -7.3], "r²SCAN+rVV10": [2.93, 2.93, -17.2, -11.7, -7.8], "optB88-vdW": [2.94, 2.94, -17.3, -11.8, -7.8], "RPBE": [2.71, 2.78, -15.6, -10.5, -6.9], "log10_prefactor": 14.1}, {"step": "ScI3* → ScI3(g)", "rev-vdW-DF2": [4.22, 4.22, -26.2, -18.6, -13.3], "r²SCAN+rVV10": [4.43, 4.43, -28.5, -20.5, -14.8], "optB88-vdW": [4.34, 4.34, -27.5, -19.6, -14.2], "RPBE": [2.9, 2.9, -12.1, -7.0, -3.4], "log10_prefactor": 18.5}], "SiH2I2*": [{"step": "SiH2I2* → SiH2I* + I*", "note": "Its lowest proposed path had no saddle. Any further barrier is the height of a pose on that path over the lowest one.", "rev-vdW-DF2": [-0.91, 0.0, 13.0, 13.1, 13.1], "r²SCAN+rVV10": [-1.01, 0.0, 13.0, 13.1, 13.1], "optB88-vdW": [-0.82, 0.0, 13.0, 13.1, 13.1], "RPBE": [-0.85, 0.0, 13.0, 13.1, 13.1], "log10_prefactor": 13.1}, {"step": "SiH2I2* → SiH2* + 2 I*, with no saddle by assumption", "values": "as above"}, {"step": "SiH2I2* → SiHI2* + H*", "rev-vdW-DF2": [0.28, 0.31, 10.4, 11.0, 11.3], "r²SCAN+rVV10": [0.33, 0.39, 9.7, 10.3, 10.7], "optB88-vdW": [0.34, 0.39, 9.7, 10.3, 10.7], "RPBE": [0.37, 0.48, 8.7, 9.5, 10.1], "bonds_at_the_saddle": "Si–H 2.31 Å", "log10_prefactor": 13.7}, {"step": "SiH2I2* → SiH2I2(g)", "rev-vdW-DF2": [3.23, 3.23, -17.4, -11.5, -7.4], "r²SCAN+rVV10": [3.31, 3.31, -18.2, -12.2, -8.0], "optB88-vdW": [3.42, 3.42, -19.5, -13.2, -8.9], "RPBE": [2.25, 2.25, -7.0, -2.9, -0.1], "log10_prefactor": 16.9}]}, "the_precursor_alone": {"about": "One dose and purge of the precursor on the clean face at 400 °C, in rev-vdW-DF2's simulation.", "gases_given_off_less_taken_up_per_nm2": {"ScI3(g)": -0.79, "[ScI3]2(g)": -0.71}, "left_on_each_nm2": {"ScI3*": 2.1, "I*": 0.19}, "one_of_its_routes": "ScI3(g) → ScI3*", "steps": [{"step": "ScI3(g) → ScI3*", "rev-vdW-DF2": [-4.22, 0.0, 0.7, 2.2, 3.2], "r²SCAN+rVV10": [-4.43, 0.0, 0.0, 1.7, 2.9], "optB88-vdW": [-4.34, 0.0, 0.3, 2.0, 3.0], "RPBE": [-2.9, 0.0, 3.1, 3.5, 3.5]}]}, "by_thermodynamics": {"about": "Each reactant's most favourable overall reaction by itself or with the film, whatever its rate, among the calculated solids and this network's gases, by rev-vdW-DF2's free energy at 300 °C.", "ScI3": {"reaction": "[ScI3]2(g) → 2 ScI3(s)", "electronic energy, and free energy at 200, 300 and 400 °C with each gas at 1 bar, in eV": {"rev-vdW-DF2": [-2.71, -1.58, -1.35, -1.13], "r²SCAN+rVV10": [-3.03, -1.89, -1.67, -1.45], "optB88-vdW": [-3.09, -1.95, -1.73, -1.51], "RPBE": [-0.22, 0.92, 1.15, 1.37]}, "agreement": "The functionals disagree on the sign at 300 °C, where they differ by up to 2.88 eV, or 195% of its mean size."}, "SiH2I2": {"reaction": "2/3 ScSi(s) + SiH2I2(g) → 2/3 ScI3(s) + 5/3 Si(s) + H2(g)", "electronic energy, and free energy at 200, 300 and 400 °C with each gas at 1 bar, in eV": {"rev-vdW-DF2": [-1.97, -1.68, -1.62, -1.57], "r²SCAN+rVV10": [-2.12, -1.83, -1.77, -1.72], "optB88-vdW": [-2.22, -1.92, -1.86, -1.81], "RPBE": [-0.98, -0.69, -0.63, -0.58]}, "agreement": "The functionals agree on the sign at 300 °C, where they differ by up to 1.23 eV, or 84% of its mean size."}}, "decomposition_in_the_gas": {"method": "Single points in Gaussian bases in our DFT code, on PBE0-D3(BJ) structures, for the single steps that a search with the learned potential OrbMol-v2 found likeliest. Saddles have transition-state theory's rates, and bonds that break without one a ceiling, from rejoining at every collision. The rates are for 10 Pa of the vapour in 100 Pa of N2, and are forward ones alone, so less is lost where the products rejoin. Surfaces, chains and routes of several steps aren't counted, and can be far faster. Against 5 measured rates of silanes' and aluminium alkyls' eliminations at high pressure, the rates were off by a mean factor of 18.1 in ωB97M-V, 19.8 in PBE0-D3(BJ) and 86.0 in r²SCAN-D4. As free-energy barriers, in ωB97M-V, 8 differences between them of over 0.2 eV (0.68 on average) were 29% off, and 100% had the right sign. So ωB97M-V missed our pass mark (tenfold, with differences under 50% off and 85% right in sign). No transition metal's rate was checked, nor the slowing at low pressure. These rates aren't in the simulation.", "ScI3": {"no_result": "It isn't given here."}, "SiH2I2": {"fastest_at_400_°C": "SiH2I2 → SiHI + HI", "log10 of the calculated channels' forward rate per second at 200, 300 and 400 °C": {"ωB97M-V": [-13.2, -8.7, -5.7], "PBE0-D3(BJ)": [-14.2, -9.5, -6.2], "r²SCAN-D4": [-14.1, -9.3, -6.1], "ωB97M(2)": [-13.8, -9.3, -6.1], "CCSD(T)": [-13.5, -9.0, -5.8]}}}}, "simulated_growth": {"about": "Simulated every 25 °C. Growth is the metal's atoms a nm² in the last cycle, and counts from 0.15. It's unlimited, as in chemical vapour deposition, if it's over 30 or if a dose of the precursor by itself still deposits over a quarter as much after 200 to 1,900 s of it, on the shared steps, which lack any traps or routes that this cycle's add. That deposit may then still be changing, by tenfold or more. What one reactant deposits otherwise is named at about that share, and etching is a net loss of the metal. Such rates assume an endless supply of gas. Self-limited growth needn't be saturated, since the cycle may clear the residues that stop a reactant by itself. A window is where growth is self-limited, the metal's share of the deposit is within 9 at.% of the film's, the precursor doesn't go on depositing with its residues, and no foreign solid is named. One is named only if it's favoured at the end of every dose (in unlimited growth, of the precursor's), among the elements and the incomplete set of compounds, nearly all binary, that were calculated. The face also has to hold over one atom a nm² of each of its foreign elements, even if only in whole ligands, so a solid may be favoured within a window too. Of several, the one that gains most for each of its atoms is named, though another may be more stable. All four functionals put every checked deposition from a halide, a carbonyl or RuO4 too far uphill, by about half of its enthalpy's mean size, so a lack of growth, or etching, may be false even where they agree.", "doubt": "In rev-vdW-DF2 ScI3's dose is over 10,000 times its vapour pressure at 50 to 325 °C, so it would probably just condense there. The model doesn't let it, so any growth there may be false.", "rev-vdW-DF2": {"outcomes": {"50 to 100 °C": "no growth of ScSi, with solid ScI3 favoured", "125 to 650 °C": "no growth of ScSi"}, "°C": [100, 150, 200, 250, 300, 350, 400], "Sc in a cycle": [0, 0, 0, 0, 0, 0, 0], "Si in a cycle": [0, 0, 0, 0, 0, 0, 0], "Sc from the precursor alone": [0, 0, 0, 0, 0, 0, 0], "at_400_°C_where_the_cycles_give_no_growth": {"left_on_each_nm2": {"Si*": 21, "I*": 5.3}}}, "r²SCAN+rVV10": {"outcomes": {"50 to 125 °C": "no growth of ScSi, with solid ScI3 favoured", "150 to 650 °C": "no growth of ScSi"}, "°C": [100, 150, 200, 250, 300, 350, 400], "Sc in a cycle": [0, 0, 0, 0, 0, 0, 0], "Si in a cycle": [0, 0, 0, 0, 0, 0, 0], "Sc from the precursor alone": [0, 0, 0, 0, 0, 0, 0], "at_400_°C_where_the_cycles_give_no_growth": {"left_on_each_nm2": {"Si*": 21, "I*": 5.2}}}, "optB88-vdW": {"outcomes": {"50 to 150 °C": "no growth of ScSi, with solid ScI3 favoured", "175 to 500 °C": "no growth of ScSi", "525 to 625 °C": "self-limited growth", "650 °C": "no growth of ScSi"}, "°C": [100, 150, 200, 250, 300, 350, 400], "Sc in a cycle": [0, 0, 0, 0, 0, 0, 0], "Si in a cycle": [0, 0, 0, 0, 0, 0, 0], "Sc from the precursor alone": [0, 0, 0, 0, 0, 0, 0], "at_400_°C_where_the_cycles_give_no_growth": {"left_on_each_nm2": {"Si*": 20, "I*": 5.6}}}, "RPBE": {"outcomes": {"50 to 525 °C": "no growth of ScSi", "550 to 650 °C": "self-limited growth"}, "°C": [100, 150, 200, 250, 300, 350, 400], "Sc in a cycle": [0, 0, 0, 0, 0, 0, 0], "Si in a cycle": [0, 0, 0, 0, 0, 0, 0], "Sc from the precursor alone": [0, 0, 0, 0, 0.021, 0.011, 0], "at_400_°C_where_the_cycles_give_no_growth": {"left_on_each_nm2": {"Si*": 21, "I*": 3.5}, "most_limiting_step": "ScI* → Sc* + I*, in the dose and purge of ScI3. Its barrier on the bare face is 0.60 eV. Made ten times faster both ways, it raises the growth a few cycles later from 2e-08 to 2e-07, the most of 14 tried that pile up no residue. Over the last 20 of 200 more cycles the mean growth is 2.9e-07 with that haste, and 2.9e-08 without. It makes a bare adatom, which real growth may not need."}}, "rev-vdW-DF2, if every adsorbate crowds every other": {"50 to 150 °C": "no growth of ScSi, with solid ScI3 favoured", "175 to 650 °C": "no growth of ScSi"}, "rev-vdW-DF2, if a metal atom can join or leave the film with one halogen, as at a kink": {"50 to 100 °C": "no growth of ScSi, with solid ScI3 favoured", "125 to 400 °C": "no growth of ScSi", "425 to 525 °C": "self-limited growth", "550 to 575 °C": "no growth of ScSi", "600 to 650 °C": "self-limited growth"}}, "one_simulated_cycle": {"about": "Cycle 100 of rev-vdW-DF2's simulation at 400 °C, on each nm². Only the largest amounts are given.", "doses": [{"dose": "ScI3", "gases_given_off_less_taken_up": {"ScI3(g)": 0.12, "[ScI3]2(g)": -0.059}, "left_after_its_purge": {"Si*": 21, "I*": 5.3}, "change_in_solids": {}}, {"dose": "SiH2I2", "gases_given_off_less_taken_up": {}, "left_after_its_purge": {"Si*": 21, "I*": 5.3}, "change_in_solids": {}}]}, "simulated_window_up_to_400_°C": {"rev-vdW-DF2": "none", "r²SCAN+rVV10": "none", "optB88-vdW": "none", "RPBE": "none", "agreement": "No functional has one.", "rev-vdW-DF2, if every adsorbate crowds every other": "none", "rev-vdW-DF2, if the steps whose tops weren't found have no barrier": "none", "rev-vdW-DF2, if a metal atom can join or leave the film with one halogen, as at a kink": "none"}}